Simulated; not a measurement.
{"formula": "K2ThSeS2", "space_group": "C2/m", "property": "point defect", "of": {"defect": "K vacancy", "site": ["K", "2a", 0, 0, 0]}, "method": {"name": "HSE06 supercell at one k-point, with the atoms held where r²SCAN+rVV10 left them after a search in PBEsol, and corrected for its size", "program": "VASP 6.6.1, with our DFT code for the band gap and the permittivities, and pydefect 0.10.1 for the correction", "known_error": "This sort of defect wasn't checked systematically, but donors' levels deeper than 0.1 eV were 0.3 eV from measured ones on average, and anion vacancies' 0.5 eV; it binds localised holes less deeply than our study in r²SCAN, by up to 2 eV in the widest gaps."}, "notes": ["Charges from +3 to −1 were calculated, in a supercell of 48 atoms whose images lie 11.7 Å apart. There, at one mean-value k-point, away from Γ, VASP relaxed 19 defect structures with PBEsol, and then, with r²SCAN+rVV10, the best at each charge that the defect held. A relaxation stops, often at its first step in the second functional, once it is predicted to gain under 4 meV more in the first or 8 meV in the second, and that gain is counted. One that runs out of steps may have up to 50 meV left. The size correction (after Kumagai and Oba) uses a static permittivity of 7.9 to 12.6 by axis. Of three sites it is on the one that is lowest at a charge of −1, by 0.08 and 0.28 eV in PBEsol. Its other charges were started only there, and on another site its levels may differ.", "The remaining notes are on the crystal's structure and ground state.", "The gap in r²SCAN+rVV10 is typically 20 to 30% too narrow, by our tests."], "caution": "Some of these results are doubtful; see the notes after them.", "values": {"stable_charges": null, "transition_levels": null}, "structure": {"cell": {"a": 7.461, "b": 12.997, "c": 7.827, "beta": 109.2}, "sites": [["K", "2a", 0, 0, 0], ["K", "2d", 0, 0.5, 0.5], ["K", "4g", 0, 0.3378, 0], ["Th", "4h", 0, 0.1721, 0.5], ["Se", "4i", 0.2124, 0, 0.7196], ["S", "8j", 0.2424, 0.1845, 0.291]], "relaxed_in": "r²SCAN+rVV10", "starting_structure": "a calculated one, made by putting other elements into a structure from the Materials Project or the Crystallography Open Database and relaxing it with the learned potential PET-OMat"}, "ground_state": {"method": "r²SCAN+rVV10", "program": "our DFT code", "energy_above_hull_meV_per_atom": 6, "magnetic_order": "none"}, "notes_on_the_results": {"notes": ["VASP then ran HSE06 on four of the defect's structures and on the perfect cell, with the atoms held. Those are the states that were stable in r²SCAN or might become so, and the hybrid hasn't tested any other charge. The valence-band top is the perfect cell's highest level, moved by r²SCAN's step from its k-point to the true top, and the gap of 3.7 eV is HSE06's by our DFT code. These values leave out spin–orbit coupling, which narrows the ground state's gap by 0.06 eV.", "Its levels in HSE06 aren't settled, since not every run finished soundly.", "Counting from the valence-band top, the study from r²SCAN+rVV10's energies, in the same gap, has (+1/0) unsettled at 0.25 eV; (0/−1) at 0.89 eV. That study's energy at a charge of 0 isn't plain r²SCAN's, whose self-interaction tends to spread a carrier. The trapped hole's energy is taken from its orbital, as calculated in the same structure without that carrier.", "These further numbers aren't settled. By HSE06's own states, at +1, 0 and −1, the metastable (0/−1) lies 0.44 eV above the valence-band top, and (+1/−1) lies 0.75 eV above the valence-band top."]}, "run_times": {"this_property": ["Our DFT code, r²SCAN single point, 2 runs (12 atoms): 9 s (3×3×3 k-mesh) and 28 s (108 k-points) on 4 vCPUs (Intel Xeon).", "Our DFT code, r²SCAN single point with band energies (12 atoms, 3×3×3 k-mesh, bands at 69 k-points): 14 s on 16 vCPUs (Intel Xeon).", "Our DFT code, r²SCAN single point with band energies, 2 runs (12 atoms): 16 s (3×3×3 k-mesh, bands at 10 k-points) and 23 s (4×4×4 k-mesh, bands at 4 k-points) on 4 vCPUs (Intel Xeon).", "Our DFT code, HSE06 single point with band energies (12 atoms, 20 k-points, bands at 1 k-point): 59 s on 16 vCPUs (Intel Xeon).", "Our DFT code, r²SCAN DFPT Γ-point phonons, permittivity and Born charges with their ground state (12 atoms, 3×3×3 k-mesh, further k-points of its own for the field's response): 19 s on 16 vCPUs (AMD EPYC).", "pydefect, finite-size charge corrections, 28 runs: 2 to 4 s each on 4 vCPUs, summing to 73 s.", "Its runs, timed or not, include those on the perfect crystal, and the semilocal search for the defect's structures."]}}